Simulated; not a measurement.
{"film": "amorphous SiO₂", "guest": "Au", "charge": "+1", "method": "Plane-wave PAW DFT in our DFT code, at Γ, in fixed periodic cells with one added atom of the guest. Many starts were proposed by a learned potential, and r²SCAN found every structure here, with a cutoff of 330 eV, coarse grids and a held total spin. Energies are single points at those structures, with a free spin and the program's search for lower electronic states, in r²SCAN, r²SCAN+rVV10 and PBEsol at 570 eV, and in HSE06 and DD-PBE0 at 510 eV. (The cutoffs are smooth, and the program's warnings quote their upper ends, 10% higher.) Another method may prefer another site, spin or path than r²SCAN's. DD-PBE0 is PBE0 with 1/ε∞ of exact exchange, here 0.47. A full shell with a wide gap was tested for a magnetic state only in r²SCAN. There is no spin–orbit coupling, and no thermal or zero-point term. A cell's highest filled and lowest empty Kohn–Sham levels are given where they lie at the guest, shifted for its images, which can put them outside the gap.", "cells": "The film is modelled by 6 periodic cells, with no surface, which were chosen from 12 for a low energy, a wide gap and few dangling bonds. First the learned potential PET-MAD-S 1.6 quenched them from the melt at a median rate of about 80 K/ps, with springs to keep hot anions from pairing. r²SCAN, in an earlier build of our DFT code, then aged each by keeping whichever of over 100 local disturbances lowered it, and r²SCAN+rVV10 relaxed it to zero stress. This record uses 4 of them.", "check_against_measurements": "This missed its check. In SiO₂, r²SCAN's barriers of Na⁺ and Cu⁺ are 32% and 19% under those from transit times in thermal oxide: 0.66 eV (Stagg, Appl. Phys. Lett., 1977) and 0.93 ± 0.2 eV (Shacham-Diamand et al., J. Electrochem. Soc., 1993, where the charge is our assumption). Ag⁺'s and Cs⁺'s are 56% and 35% under measurements that may include an ion's injection or its release from a trap.", "known_errors": "Cells' barriers scatter by a median 21% of their mean. A missed chain leaves a barrier too high, and a missed site too low. Searched twice as hard from another seed, 11 barriers under 2.8 eV moved by a mean of 7% (37% at worst). Higher ones are usually too high: 11 moved by a mean of 12% (39% at worst), mostly downwards. The RPA, at r²SCAN's structures, differed from 113 full shells' barriers by a mean of 4%, and VASP's r²SCAN from 14 barriers by 1%. In cells four times as large, 9 barriers at charge +1 moved by a mean of 1.4%, and 3 other saddles weren't found again. Real films have rarer and deeper traps, and other defects, than a few small cells do.", "film_alone": {"atoms_in_a_cell": {"O": 72, "Si": 36}, "density_g_per_cm3": 2.24, "r²SCAN_permittivity_at_Γ_as_a_median_of_three_cells": {"static": 3.82, "optical": 2.14}, "gap_at_Γ_eV": {"r²SCAN": 6.39, "r²SCAN+rVV10": 6.27, "PBEsol": 5.66, "HSE06": 7.5, "DD-PBE0": 10.58}}, "definitions": "A cell's barrier is the highest top on the lowest chain of hops found that takes the guest from its lowest site to a site at least 10 Å away, and counts from the lowest site. The search, in r²SCAN, pulled the guest from the low sites in many directions, ran elastic bands between some of them, converged the saddles that mattered, and relaxed to both sides of each. The other methods were run only at the first site and r²SCAN's one or two highest tops, so they can miss their own highest. It's that atom's own barrier, with no field and no other defect. The charge is the whole cell's, and the barrier has no correction for its images. The film's strain energy is that of its atoms as they stand, with the guest taken away, over the untouched film. Its lasting change compares the last site with the first, each emptied and relaxed. Two of the film's atoms count as bonded up to 0.33 Å over their covalent radii's sum, unless both are Si, Ge, B or P and they share two or more N, O or C neighbours. A bond is listed as broken or made only if their distance also changes by over 0.5 Å, and a metal's contacts with metals, Si or Ge aren't listed.", "this_charge's_mean_energy_over_the_stablest_at_mid-gap_eV": {"r²SCAN": 0.0, "HSE06": 0.0}, "mean_barrier_eV": {"r²SCAN": 0.96, "r²SCAN+rVV10": 0.99, "PBEsol": 1.05, "HSE06": 0.82, "DD-PBE0": 0.77}, "methods_spread_percent_of_r²SCAN's": 29, "methods_agree_on_the_cells'_order": false, "rates": {"about": "log₁₀ of the rate a second of such a move, from each method's mean barrier, with an assumed prefactor of 10¹³ a second, no field, and the film and the charge unchanged. An error of 0.2 eV is 1.5 powers of ten at 400 °C.", "100 °C": {"r²SCAN": 0.0, "r²SCAN+rVV10": -0.4, "PBEsol": -1.2, "HSE06": 1.9, "DD-PBE0": 2.6, "r²SCAN's_slowest_and_fastest_cells": [-1.2, 1.6]}, "400 °C": {"r²SCAN": 5.8, "r²SCAN+rVV10": 5.6, "PBEsol": 5.1, "HSE06": 6.9, "DD-PBE0": 7.2, "r²SCAN's_slowest_and_fastest_cells": [5.1, 6.7]}}, "by_cell": {"cell 1": {"search": "156 pulls and 8 bands met 66 sites and 16 converged saddles, in 4,869 force calls, of which the last 3,720 gained little or nothing.", "barrier_eV": {"r²SCAN": 0.84, "r²SCAN+rVV10": 0.88, "PBEsol": 0.88, "HSE06": 0.65, "DD-PBE0": 0.56}, "r²SCAN": {"lowest_site": {"film's_bonds_changed": "none", "neighbours_Å": "O 2.14, O 2.15", "guest's_Bader_charge_e": 0.59, "cell's_moment_μB": 0, "highest_filled_level": {"over_the_film's_valence_edge_eV": -0.46, "share_on_the_guest": 0.74}, "lowest_empty_level": {"over_the_film's_valence_edge_eV": 3.7, "share_on_the_guest": 0.5}, "film's_strain_energy_eV": 0.68, "atoms_within_3.6_Å_of_the_guest_xyz": "O 1.10 -0.06 1.83; O -1.16 0.00 -1.80; O -1.42 2.45 -1.29; Si -1.45 -1.59 -2.25; O 1.06 3.01 -0.52; O -0.56 -2.03 2.49; Si -1.29 1.51 -2.59; Si 0.45 -0.98 3.12; O 0.03 -2.11 -2.58; Si 2.73 0.35 1.88; Si -0.52 3.32 -0.25; O -0.79 3.01 1.31; O 3.23 0.97 0.48; O -2.03 -2.54 -1.09"}, "highest_top": {"distance_from_the_lowest_site_Å": 8.3, "film's_bonds_changed_since_then": "none", "neighbours_Å": "O 2.22", "guest's_Bader_charge_e": 0.68, "cell's_moment_μB": 0, "highest_filled_level": {"over_the_film's_valence_edge_eV": -0.49, "share_on_the_guest": 0.71}, "lowest_empty_level": {"over_the_film's_valence_edge_eV": 2.15, "share_on_the_guest": 0.66}, "film's_strain_energy_eV": 0.39, "atoms_within_3.6_Å_of_the_guest_xyz": "O -0.26 1.63 1.48; O 2.37 0.72 -0.89; O 2.45 -1.10 0.96; O 1.79 -1.67 -1.60; Si 2.77 -0.84 -0.60; Si -1.57 2.53 0.97; O -2.74 1.57 0.42; O 2.06 0.94 2.57; Si 0.76 1.86 2.82; O -3.03 -1.40 1.27"}, "hops": [{"top_eV": 0.57, "neighbours_at_the_top_Å": "O 2.21, O 2.42, O 2.55", "next_site_eV": 0.07, "neighbours_there_Å": "O 2.12, O 2.13", "guest_moves_Å": 2.7, "film's_largest_move_Å": 0.4, "lesser_sites_passed": 2}, {"top_eV": 0.43, "neighbours_at_the_top_Å": "O 2.16, O 2.48, O 2.51", "next_site_eV": 0.16, "neighbours_there_Å": "O 2.08, O 2.16", "guest_moves_Å": 2.3, "film's_largest_move_Å": 0.4, "lesser_sites_passed": 1}, {"top_eV": 0.58, "neighbours_at_the_top_Å": "O 2.19, O 2.55", "next_site_eV": 0.22, "neighbours_there_Å": "O 2.02, O 2.03", "guest_moves_Å": 2.6, "film's_largest_move_Å": 0.6, "lesser_sites_passed": 1}, {"top_eV": 0.84, "neighbours_at_the_top_Å": "O 2.22", "next_site_eV": 0.22, "neighbours_there_Å": "O 2.08, O 2.10", "guest_moves_Å": 3.2, "film's_largest_move_Å": 0.4}, {"top_eV": 0.51, "neighbours_at_the_top_Å": "O 2.23, O 2.43, O 2.46", "next_site_eV": 0.1, "neighbours_there_Å": "O 2.06, O 2.07", "guest_moves_Å": 2.1, "film's_largest_move_Å": 0.3, "lesser_sites_passed": 1}, {"top_eV": 0.53, "neighbours_at_the_top_Å": "O 2.19, O 2.37, O 2.61", "next_site_eV": 0.2, "neighbours_there_Å": "O 2.15, O 2.16", "guest_moves_Å": 1.8, "film's_largest_move_Å": 0.3}], "film's_bonds_changed_at_the_end": "none", "lasting_change_in_the_film_eV": 0.0}}, "cell 2": {"search": "217 pulls and 19 bands met 42 sites and 17 converged saddles, in 4,997 force calls, of which the last 3,710 gained little or nothing.", "barrier_eV": {"r²SCAN": 1.05, "r²SCAN+rVV10": 1.07, "PBEsol": 1.14, "HSE06": 0.96, "DD-PBE0": 0.96}, "r²SCAN": {"lowest_site": {"film's_bonds_changed": "none", "neighbours_Å": "O 2.09, O 2.09", "guest's_Bader_charge_e": 0.57, "cell's_moment_μB": 0, "highest_filled_level": {"over_the_film's_valence_edge_eV": -0.44, "share_on_the_guest": 0.75}, "lowest_empty_level": {"over_the_film's_valence_edge_eV": 4.05, "share_on_the_guest": 0.48}, "film's_strain_energy_eV": 0.66, "atoms_within_3.6_Å_of_the_guest_xyz": "O 1.62 -1.30 -0.16; O -1.57 1.37 0.13; O -0.21 -2.92 -1.04; Si 2.85 -0.96 0.98; O -2.93 -0.49 -1.08; O 0.38 3.14 0.07; Si -2.86 1.08 -0.90; Si -1.12 2.94 0.59; O 2.96 0.65 1.06; Si 1.38 -2.78 -0.93"}, "highest_top": {"distance_from_the_lowest_site_Å": 6.3, "film's_bonds_changed_since_then": "none", "neighbours_Å": "O 2.33", "guest's_Bader_charge_e": 0.68, "cell's_moment_μB": 0, "highest_filled_level": {"over_the_film's_valence_edge_eV": -0.6, "share_on_the_guest": 0.73}, "lowest_empty_level": {"over_the_film's_valence_edge_eV": 2.05, "share_on_the_guest": 0.66}, "film's_strain_energy_eV": 0.47, "atoms_within_3.6_Å_of_the_guest_xyz": "O -1.50 1.38 1.14; O -0.50 1.49 -2.13; O -2.33 -0.21 -1.38; O 0.48 -2.86 -0.55; O 2.21 -1.23 -1.84; O 0.57 2.88 1.25; Si -1.88 0.75 -2.63; Si -3.01 -1.36 -0.44; O -3.11 -0.66 1.02; Si 1.17 -2.46 -1.98; Si -0.80 2.62 2.02; O -2.11 -2.67 -0.27; Si -3.04 0.87 1.50; O -0.08 -2.04 -2.89"}, "hops": [{"top_eV": 0.8, "neighbours_at_the_top_Å": "O 2.28, O 2.56", "next_site_eV": 0.63, "neighbours_there_Å": "O 2.23, O 2.31", "guest_moves_Å": 2.1, "film's_largest_move_Å": 0.4, "lesser_sites_passed": 1}, {"top_eV": 0.85, "neighbours_at_the_top_Å": "O 2.29, O 2.39", "next_site_eV": 0.28, "neighbours_there_Å": "O 2.05, O 2.07", "guest_moves_Å": 2.2, "film's_largest_move_Å": 0.4}, {"top_eV": 1.05, "neighbours_at_the_top_Å": "O 2.33", "next_site_eV": 0.79, "neighbours_there_Å": "O 2.24, O 2.25", "guest_moves_Å": 2.8, "film's_largest_move_Å": 0.9, "lesser_sites_passed": 1}, {"top_eV": 1.04, "neighbours_at_the_top_Å": "O 2.40", "next_site_eV": 0.38, "neighbours_there_Å": "O 2.05, O 2.08", "guest_moves_Å": 2.5, "film's_largest_move_Å": 0.9, "lesser_sites_passed": 1}, {"top_eV": 0.81, "neighbours_at_the_top_Å": "O 2.31, O 2.39", "next_site_eV": 0.63, "neighbours_there_Å": "O 2.53, O 2.56, O 2.60", "guest_moves_Å": 2.2, "film's_largest_move_Å": 0.2}], "film's_bonds_changed_at_the_end": "none", "lasting_change_in_the_film_eV": 0.0}}, "cell 3": {"search": "340 pulls and 21 bands met 71 sites and 23 converged saddles, in 7,388 force calls, of which the last 4,061 gained little or nothing.", "barrier_eV": {"r²SCAN": 0.94, "r²SCAN+rVV10": 0.95, "PBEsol": 1.04, "HSE06": 0.94, "DD-PBE0": 0.84}, "r²SCAN": {"lowest_site": {"film's_bonds_changed": "none", "neighbours_Å": "O 2.10, O 2.11", "guest's_Bader_charge_e": 0.58, "cell's_moment_μB": 0, "highest_filled_level": {"over_the_film's_valence_edge_eV": -0.63, "share_on_the_guest": 0.76}, "lowest_empty_level": {"over_the_film's_valence_edge_eV": 3.79, "share_on_the_guest": 0.5}, "film's_strain_energy_eV": 0.65, "atoms_within_3.6_Å_of_the_guest_xyz": "O 1.22 0.54 -1.62; O -1.36 -0.53 1.53; Si 0.33 1.32 -2.82; Si -2.13 -2.00 1.15; O -0.90 -2.94 0.82; Si -1.85 0.75 2.50; O -0.98 0.44 -3.14; O 3.16 -0.86 -0.65; Si 2.89 0.28 -1.72; O -0.57 1.65 2.92; O -3.13 -1.61 -0.05"}, "highest_top": {"distance_from_the_lowest_site_Å": 4.9, "film's_bonds_changed_since_then": "none", "neighbours_Å": "O 2.47, O 2.47", "guest's_Bader_charge_e": 0.66, "cell's_moment_μB": 0, "highest_filled_level": {"over_the_film's_valence_edge_eV": -0.49, "share_on_the_guest": 0.67}, "lowest_empty_level": {"over_the_film's_valence_edge_eV": 2.07, "share_on_the_guest": 0.63}, "film's_strain_energy_eV": 0.36, "atoms_within_3.6_Å_of_the_guest_xyz": "O -1.61 1.73 -0.71; O 0.30 1.80 1.66; O 0.29 -0.55 2.73; O -1.70 -1.18 -2.00; O -0.37 0.95 -2.83; Si -0.40 0.91 2.89; Si -0.80 2.29 -2.05; O 3.18 -0.43 -0.64; O 2.77 1.86 0.64; O -3.40 -0.26 -0.35; O 1.75 -2.38 1.76; O -1.99 0.73 2.73; Si -1.06 -0.45 -3.32; Si -3.21 1.32 -0.60; Si 1.80 2.57 1.72; Si -3.00 -1.62 -1.13"}, "hops": [{"top_eV": 0.81, "neighbours_at_the_top_Å": "O 2.35, O 2.50", "next_site_eV": 0.3, "neighbours_there_Å": "O 2.11, O 2.11", "guest_moves_Å": 3.1, "film's_largest_move_Å": 0.3, "lesser_sites_passed": 3}, {"top_eV": 0.94, "neighbours_at_the_top_Å": "O 2.47, O 2.47", "next_site_eV": 0.14, "neighbours_there_Å": "O 2.14, O 2.17", "guest_moves_Å": 4.4, "film's_largest_move_Å": 0.3, "lesser_sites_passed": 2}, {"top_eV": 0.42, "neighbours_at_the_top_Å": "O 2.15, O 2.46, O 2.51", "next_site_eV": 0.08, "neighbours_there_Å": "O 2.10, O 2.12", "guest_moves_Å": 1.3, "film's_largest_move_Å": 0.4}, {"top_eV": 0.64, "neighbours_at_the_top_Å": "O 2.15, O 2.46, O 2.48", "next_site_eV": 0.47, "neighbours_there_Å": "O 2.14, O 2.15", "guest_moves_Å": 2.1, "film's_largest_move_Å": 0.3, "lesser_sites_passed": 1}, {"top_eV": 0.85, "top_is": "the highest point of a pull or a band, as no saddle converged", "neighbours_at_the_top_Å": "O 2.41, O 2.43", "next_site_eV": 0.38, "neighbours_there_Å": "O 2.15, O 2.16", "guest_moves_Å": 3.3, "film's_largest_move_Å": 0.4, "lesser_sites_passed": 1}, {"top_eV": 0.92, "neighbours_at_the_top_Å": "O 2.42", "next_site_eV": 0.18, "neighbours_there_Å": "O 2.04, O 2.08", "guest_moves_Å": 3.0, "film's_largest_move_Å": 0.6}], "film's_bonds_changed_at_the_end": "none", "lasting_change_in_the_film_eV": 0.0}}, "cell 4": {"search": "146 pulls and 23 bands met 44 sites and 12 converged saddles, in 3,709 force calls, until nothing was left to try.", "barrier_eV": {"r²SCAN": 0.98, "r²SCAN+rVV10": 1.04, "PBEsol": 1.14, "HSE06": 0.74, "DD-PBE0": 0.7}, "r²SCAN": {"lowest_site": {"film's_bonds_changed": "none", "neighbours_Å": "O 2.07, O 2.07", "guest's_Bader_charge_e": 0.57, "cell's_moment_μB": 0, "highest_filled_level": {"over_the_film's_valence_edge_eV": -0.19, "share_on_the_guest": 0.75}, "lowest_empty_level": {"over_the_film's_valence_edge_eV": 4.3, "share_on_the_guest": 0.45}, "film's_strain_energy_eV": 0.61, "atoms_within_3.6_Å_of_the_guest_xyz": "O -1.41 -0.67 -1.36; O 1.22 0.96 1.37; O -0.94 2.40 1.31; O -2.85 0.82 0.25; Si 0.64 2.56 1.51; Si -0.65 -1.55 -2.56; Si -2.97 0.02 -1.16; O 0.81 -1.01 -2.98; Si 2.51 0.14 2.08; O -0.77 1.80 -2.72; O 2.77 -1.42 -1.34; O 2.95 -1.16 1.21; O 1.61 2.36 -2.01; Si -2.54 2.23 1.05"}, "highest_top": {"distance_from_the_lowest_site_Å": 3.9, "film's_bonds_changed_since_then": "none", "neighbours_Å": "O 2.17", "guest's_Bader_charge_e": 0.69, "cell's_moment_μB": 0, "lowest_empty_level": {"over_the_film's_valence_edge_eV": 1.72, "share_on_the_guest": 0.68}, "film's_strain_energy_eV": 0.47, "atoms_within_3.6_Å_of_the_guest_xyz": "O -2.10 0.45 -0.35; O 3.02 0.34 -0.23; O 2.43 -1.40 1.47; Si -2.62 2.01 -0.01; O -2.00 2.26 1.43; O -1.14 -2.37 2.20; Si -3.24 -0.57 -1.01; O -2.45 -1.60 -1.95; O -1.43 -3.26 -0.31"}, "hops": [{"top_eV": 0.9, "neighbours_at_the_top_Å": "O 2.35, O 2.53", "next_site_eV": 0.74, "neighbours_there_Å": "O 2.26, O 2.35", "guest_moves_Å": 2.7, "film's_largest_move_Å": 0.4}, {"top_eV": 0.98, "neighbours_at_the_top_Å": "O 2.17", "next_site_eV": 0.34, "neighbours_there_Å": "O 2.07, O 2.08", "guest_moves_Å": 3.2, "film's_largest_move_Å": 0.4, "lesser_sites_passed": 2}, {"top_eV": 0.57, "neighbours_at_the_top_Å": "O 2.23, O 2.54, O 2.55", "next_site_eV": 0.33, "neighbours_there_Å": "O 2.14, O 2.16", "guest_moves_Å": 2.1, "film's_largest_move_Å": 0.5, "lesser_sites_passed": 1}, {"top_eV": 0.9, "neighbours_at_the_top_Å": "O 2.31, O 2.54", "next_site_eV": 0.43, "neighbours_there_Å": "O 2.39, O 2.51", "guest_moves_Å": 4.6, "film's_largest_move_Å": 0.5, "lesser_sites_passed": 1}], "film's_bonds_changed_at_the_end": "none", "lasting_change_in_the_film_eV": 0.0}}}, "run_times": ["further relaxations at one charge, in r²SCAN at the searches' cutoff, in our DFT code, 4 runs (109 atoms): 44 to 55 s each on one H100.", "a stretch of the search for hops, in r²SCAN at the searches' cutoff, in our DFT code, 4 runs (109 atoms): 431 to 773 s each on one H100.", "bands that could complete a lower chain, in r²SCAN at the searches' cutoff, in our DFT code, 2 runs (109 atoms): 25 to 29 s each on one H100.", "single points in r²SCAN, with the search for lower states, in our DFT code, 12 runs (108 to 109 atoms): 119 to 512 s each on 8 vCPUs (AMD EPYC 9755).", "single points in r²SCAN, then r²SCAN+rVV10, then PBEsol, with the search for lower states, in our DFT code, 11 runs (109 atoms): 97 to 169 s each on 8 vCPUs (AMD EPYC 9755).", "single points in HSE06, then DD-PBE0, with the search for lower states, in our DFT code, 11 runs (109 atoms): 15 to 24 s each on one H100.", "relaxations of the film with the guest taken out, in r²SCAN at the searches' cutoff, in our DFT code, 4 runs (108 atoms): 100 to 157 s each on 4 vCPUs (AMD EPYC 9755)."]}